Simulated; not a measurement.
{"formula": "HfFeSi2", "space_group": "Immm", "property": "magnetic moments under pressure", "method": {"name": "r²SCAN, from cells of slightly less and more volume with the shape and atoms relaxed, at 0 K", "program": "dft", "known_error": "In our tests of r²SCAN on three strongly magnetic metals, the net moment's fall with pressure was within 12% of the measured one in two of them, but three times too small in YFe₂, and in 29 crystals whose d ln m/d ln V was 1 or more, another meta-GGA found no magnetic order in half, and typically differed by a factor of two in the rest."}, "notes": ["The values leave out spin–orbit coupling.", "The remaining notes are on the crystal's structure and ground state.", "r²SCAN puts the magnetic metals Cr, Fe and Co too low in energy beside many of their compounds, so one that has been made can seem unstable, most of all where that element is among its competing phases.", "r²SCAN can give a metal moments that are too large, or that the real one lacks, and can choose the wrong order."], "caution": "The crystal's structure or ground state is in some doubt; see the notes after the results.", "values": {"log_moment_slope_with_log_volume": 4.81, "hydrostatic_bulk_modulus_GPa": 145}, "structure": {"cell": {"a": 5.048, "b": 7.787, "c": 17.048}, "sites": [["Hf", "4i", 0, 0, 0.1418], ["Hf", "8l", 0, 0.261, 0.4056], ["Fe", "4g", 0, 0.2535, 0], ["Fe", "8k", 0.25, 0.25, 0.25], ["Si", "4e", 0.2566, 0, 0], ["Si", "4f", 0.2599, 0.5, 0], ["Si", "4i", 0, 0, 0.3001], ["Si", "4j", 0.5, 0, 0.2114], ["Si", "8l", 0, 0.3506, 0.1358]], "relaxed_in": "r²SCAN", "starting_structure": "a calculated one from the Materials Project"}, "ground_state": {"method": "r²SCAN", "program": "dft", "energy_above_hull_meV_per_atom": 2, "magnetic_order": "antiferromagnetic", "kind_of_order_is_decided_in_this_method": false}, "notes_on_the_results": {"notes": ["With 2% less and more volume (steps of 0.02 in ln V), and the shape and atoms relaxed, in the same magnetic order, the pressure changes by +3.16 and −2.65 GPa, which is a bulk modulus of 145 GPa. Each 1% of volume changes a by 0.36%, b by 0.22% and c by 0.42%.", "The integral of the spin density's size, which is 0.52 μB per atom, changes by −8.90% when squeezed and by +10.34% when stretched, so d ln m/d ln V is 4.81.", "The remaining notes are on the crystal's structure and ground state.", "The magnetic order is undecided, since the lowest states are too close to rank with confidence."]}, "run_times": {"this_property": ["r²SCAN relaxation in a fixed cell, 6 runs (48 atoms, 140 k-points, spin-polarised): from 5.2 min (3 steps) to 7.3 min (4 steps) on 16 vCPUs (AMD EPYC), summing to 37 min."]}}